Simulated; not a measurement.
{"film": "amorphous In–Ga–Zn oxide (In:Ga:Zn = 3:1:2)", "defect": "an oxygen vacancy", "method": "Plane-wave PAW DFT in VASP 6.6.1, with the potentials In_d, Ga_d_GW, Zn, O and H, at 450 eV, in a periodic amorphous cell of about 72 metal atoms, made self-consistent at the one k-point (¼, ¼, ¼). Each run begins with a rough one in PBEsol, which in a charged cell gives a BRMIX warning, as it starts from neutral atoms. Every run is a single point at a structure that r²SCAN relaxed in our DFT code, in a cell that a learned potential had quenched. A defect's structure is a minimum from a search about one site. It needn't be the lowest there, nor its charge the stable one. The cell has one defect for about 100 O, and a uniform background cancels any charge. Its O are matched to the perfect film's by the least movement, which also names any vacant site, and a distance from the defect is from the nearest of that site and its H. The O K edge is the absorption of X-rays by one O's 1s electron, in the dipole approximation, as the mean of three polarisations. The cell is made self-consistent, without spin, with a whole 1s electron or half of one taken from that O and from the cell, in the meta-GGA r²SCAN or LAK. With that density held, the empty levels are found at four special k-points. A line's energy is its level, plus the cost in total energy of the whole hole in the same functional, plus one constant for each method, which puts crystalline ZnO's highest peak at 537.6 eV, the median of seven published spectra, which span 1.1 eV. Lines are Gaussians, 1 eV wide at half height, and there are no vibrations or excitations of a second electron. Everything is for 528 to 548 eV. The edge is where the cross-section first reaches 0.25 Mb, the mean energy is weighted by it, and a peak is a maximum that stands out by 3% of the highest. An initial-state shift is the depth of r²SCAN's 1s level with no hole, less the mean in the perfect cell. For that, the levels of the half of the atoms that lie furthest from the defect are aligned with the perfect cell's. The O is the hydroxyl's, or at a vacancy the one within 4 Å whose level the vacancy changes most, up or down. It's compared with the O at the same site of the perfect film. A film's spectrum would be the mean over all its O. The initial-state shifts aren't corrected for the charged defect's periodic images or background. In, Ga and Zn count as bonded to O within 2.65, 2.35 and 2.5 Å, and to H within 2.45, 2.2 and 2.25, and H to O within 1.3.", "film's_making": "The film is modelled by 7 cubic, periodic and stoichiometric cells of 168 atoms, with no surface and no hydrogen of their own. A learned potential cooled each from a melt, at 10 K/ps from 1,900 to 700 K, at no pressure. 1 more of this film's cells was dropped for beginning to crystallise. r²SCAN relaxed the cells to zero pressure, though a cube keeps a shear stress of about 1 GPa, and aged them: it put a vacancy (neutral, and +2) or a proton at each O, or a hydride beside each metal atom, relaxed, undid that and relaxed again, and kept any form that was over 0.04 eV lower with no O–O or metal–metal bond. A wider search can still find lower ones. A sputtered or ALD film isn't made so, and its structure may differ.", "known_errors": "At three sites in r²SCAN with a whole hole, a 3×3×3 mesh in place of the four k-points changed the cross-section by 1% on average, and moved the edge and peaks by at most 0.1 eV, though a faint peak can come or go. No larger cell was tried, and no second code has repeated a spectrum.", "lab_check": "Six measured peaks of crystalline β-Ga₂O₃, In₂O₃ and Mg(OH)₂ were compared with our nearest ones. On the scale that we had fixed beforehand, from the highest peaks of ZnO and MgO, r²SCAN's with a whole hole were 1.0 eV off on average, or 30% of the peaks' spacing, which misses our bar of 15%. That matched different peaks of MgO, so after seeing the spectra we set the scale here on ZnO alone. On it the miss is 0.5 eV (15%) with a whole hole in either functional, which is no fresh test. Half a hole does as well on the oxides, but gives no separate first peak in the hydroxide. The heights weren't checked, and we found no measured spectrum of a film like these or of a defect.", "series": "O K edges: oxygen vacancies in amorphous In–Ga–Zn oxide (In:Ga:Zn = 3:1:2)", "cell": {"name": "cell 5, site 165", "atoms_with_no_defect": "In36 Ga12 Zn24 O96", "side_Å": 13.01, "film's_density_g/cm³": 6.19}, "charge": "+2", "metals_about_the_vacant_site_in_the_perfect_film": "InGaZn2", "atoms_within_4_Å_of_the_defect_or_described_below,_by_their_numbers_in_this_cell,_xyz_in_Å": "the vacant site: 0.00 0.00 0.00; Zn 64: -0.24 2.15 -1.50; O 139: -0.99 -1.48 2.18; Zn 48: 2.58 1.20 0.31; O 112: -0.94 1.65 2.16; O 121: 0.25 0.74 -2.82; O 100: 1.47 2.50 -0.63; Ga 44: -1.98 0.09 2.37; In 5: -0.47 -2.67 -1.56; O 105: -1.97 2.41 -0.52; O 164: 1.41 -2.05 -2.16; O 147: -2.02 -1.38 -2.26; O 78: 0.72 -3.30 0.15; In 23: 2.61 -2.11 -0.49; O 117: 2.06 1.76 2.15; Ga 43: -3.19 -1.34 -0.54; O 102: 3.51 -0.25 -0.35; O 136: -3.31 -0.48 1.20; O 91: -2.18 -2.93 -0.30; Ga 37: -1.85 3.08 1.22; Zn 56: 0.49 1.53 3.48", "about_this_form": ["The film doesn't go back once this defect is undone, so its changes include a lasting rearrangement."], "O": "atom 112", "is": "the most changed O within 4 Å", "neighbours_(and_how_many_O_each_metal_has)": "Ga at 1.89 Å (4 O), Zn at 1.95 Å (4 O), Ga at 1.95 Å (5 O)", "from_the_defect_Å": 2.87, "in_the_perfect_film": "Ga at 1.87 Å (4 O), Zn at 1.99 Å (4 O), Zn at 2.14 Å (4 O), Ga at 2.14 Å (5 O)", "moved_from_there_Å": 0.16, "initial-state_shift_in_r²SCAN_eV": -0.05, "of_which_the_change_from_the_perfect_film_eV": -0.66, "absorption_in_the_perfect_film": {"cross-section_in_Mb_at_every_0.5_eV_from_528_eV": {"r²SCAN, whole hole": "0.00 0.00 0.00 0.00 0.00 0.00 0.01 0.04 0.10 0.22 0.38 0.59 0.96 1.40 1.51 1.23 0.98 0.98 1.10 1.16 0.96 0.67 0.52 0.42 0.32 0.25 0.23 0.27 0.34 0.35 0.32 0.30 0.30 0.29 0.29 0.34 0.39 0.38 0.34 0.35 0.38", "r²SCAN, half a hole": "0.00 0.00 0.00 0.00 0.00 0.01 0.03 0.06 0.12 0.21 0.31 0.44 0.69 1.08 1.39 1.35 1.24 1.26 1.43 1.52 1.35 1.08 0.84 0.60 0.41 0.32 0.34 0.41 0.44 0.41 0.38 0.37 0.35 0.33 0.37 0.43 0.45 0.40 0.39 0.40 0.42", "LAK, whole hole": "0.00 0.00 0.00 0.00 0.00 0.00 0.01 0.04 0.11 0.23 0.39 0.60 0.99 1.40 1.45 1.17 0.94 0.94 1.07 1.12 0.91 0.63 0.49 0.41 0.31 0.24 0.22 0.26 0.33 0.34 0.31 0.30 0.29 0.29 0.29 0.33 0.38 0.37 0.34 0.35 0.38"}, "peaks_in_eV_(and_Mb)": {"r²SCAN, whole hole": "534.8 (1.53), 537.4 (1.16), 542.3 (0.36), 546.2 (0.40)", "r²SCAN, half a hole": "535.1 (1.41), 537.4 (1.53), 541.9 (0.44), 545.8 (0.45)", "LAK, whole hole": "534.8 (1.48), 537.4 (1.13), 542.3 (0.35), 546.2 (0.38)"}, "edge_eV": {"r²SCAN, whole hole": 532.61, "r²SCAN, half a hole": 532.72, "LAK, whole hole": 532.58}, "mean_energy_eV": {"r²SCAN, whole hole": 538.3, "r²SCAN, half a hole": 538.64, "LAK, whole hole": 538.27}}, "absorption_with_the_defect": {"cross-section_in_Mb_at_every_0.5_eV_from_528_eV": {"r²SCAN, whole hole": "0.00 0.00 0.00 0.00 0.00 0.01 0.03 0.08 0.17 0.32 0.56 0.86 1.10 1.25 1.23 0.99 0.81 0.76 0.73 0.77 0.79 0.73 0.63 0.51 0.41 0.42 0.44 0.40 0.32 0.25 0.25 0.29 0.31 0.33 0.37 0.40 0.39 0.38 0.42 0.49 0.51", "r²SCAN, half a hole": "0.00 0.00 0.00 0.00 0.01 0.03 0.06 0.10 0.17 0.28 0.43 0.59 0.81 1.10 1.25 1.23 1.18 1.06 0.97 0.95 0.97 0.97 0.85 0.66 0.59 0.59 0.58 0.48 0.37 0.33 0.35 0.36 0.36 0.40 0.45 0.45 0.41 0.44 0.50 0.54 0.52", "LAK, whole hole": "0.00 0.00 0.00 0.00 0.00 0.01 0.03 0.09 0.19 0.35 0.60 0.91 1.10 1.22 1.19 0.96 0.79 0.74 0.73 0.78 0.75 0.66 0.58 0.47 0.37 0.37 0.41 0.40 0.33 0.26 0.25 0.28 0.30 0.32 0.36 0.38 0.38 0.37 0.43 0.50 0.50"}, "peaks_in_eV_(and_Mb)": {"r²SCAN, whole hole": "534.7 (1.27), 537.8 (0.80), 541.0 (0.44)", "r²SCAN, half a hole": "535.1 (1.25), 545.2 (0.46)", "LAK, whole hole": "534.7 (1.24), 537.6 (0.79), 541.1 (0.42)"}, "edge_eV": {"r²SCAN, whole hole": 532.31, "r²SCAN, half a hole": 532.36, "LAK, whole hole": 532.23}, "mean_energy_eV": {"r²SCAN, whole hole": 538.52, "r²SCAN, half a hole": 538.84, "LAK, whole hole": 538.47}}, "change_from_the_perfect_film_eV": {"edge": {"r²SCAN, whole hole": -0.31, "r²SCAN, half a hole": -0.36, "LAK, whole hole": -0.35}, "mean energy": {"r²SCAN, whole hole": 0.23, "r²SCAN, half a hole": 0.2, "LAK, whole hole": 0.2}}, "run_times": ["r²SCAN ground state, with core levels and field gradients, in VASP, 2 runs (167 to 168 atoms): 540 to 627 s each on 16 vCPUs (AMD EPYC, Intel Xeon).", "r²SCAN single point with a core hole, and its absorption at that density, in VASP, 2 runs (167 to 168 atoms): 2,247 to 2,296 s each on 16 vCPUs (AMD EPYC).", "r²SCAN single point with half a core hole, and its absorption at that density, in VASP, 2 runs (167 to 168 atoms): 1,334 to 2,294 s each on 16 vCPUs (AMD EPYC).", "LAK single point with a core hole, and its absorption at that density, in VASP, 2 runs (167 to 168 atoms): 2,863 to 6,612 s each on 16 vCPUs (AMD EPYC).", "LAK ground state, with core levels and field gradients, in VASP, 2 runs (167 to 168 atoms): 633 to 721 s each on 16 vCPUs (Intel Xeon)."]}